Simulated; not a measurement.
{"formula": "WFeP8", "space_group": "P-31c", "property": "surface energy and work function", "of": {"face": "(1 1 -2 0)", "termination": "P, with P at 0.18 Å and P at 0.58 Å beneath it as cut"}, "method": {"name": "r²SCAN on a slab", "program": "dft", "known_error": "In our r²SCAN tests, work functions were 0.2 eV too low on average and up to 0.7 (37 faces of 16 crystals), and five elements' mean surface energies within 21% of measurement; compounds' are untested."}, "notes": ["The slab has no spin, so any moment that Fe would take up at the face is left out.", "The surface stress is rough: in our test on one face of a metal, it went from 0.8 to 1.9 N/m with the mesh and the thickness.", "The cut breaks 8.6 P–P (2.24 to 2.26 Å), 4.3 Fe–P (2.23 Å) and 4.3 W–P (2.55 Å) bonds per nm², for the two new faces together.", "The slab is bare and stoichiometric. A learned potential (PET-OMat) chose its cut and starting positions, from which r²SCAN relaxed it. A reconstruction may have been missed, and no other thickness was tried.", "The values leave out spin–orbit coupling.", "The remaining notes are on the crystal's structure and ground state.", "r²SCAN puts the magnetic metals Cr, Fe and Co too low in energy beside many of their compounds, so one that has been made can seem unstable, most of all where that element is among its competing phases."], "caution": "The crystal's structure or ground state is in some doubt; see the notes after the results.", "values": {"surface_energy_J_per_m2": 1.31, "work_function_eV": 5.15, "tensile_surface_stress_averaged_over_directions_N_per_m": 2.2, "outer_atoms_move_out_from_slab_middle_A": {"P": 0.01}}, "structure": {"cell": {"a": 6.168, "c": 8.731}, "sites": [["W", "2c", "1/3", "2/3", 0.25], ["Fe", "2b", 0, 0, 0], ["P", "4f", "1/3", "2/3", 0.5347], ["P", "12i", 0.0432, 0.3135, 0.6484]], "relaxed_in": "r²SCAN", "starting_structure": "a guess, made by putting other elements into another crystal's structure, and relaxing or resizing it with learned potentials", "slab": {"atoms": 80, "thickness_A": 12.3, "surface_cell": {"a": 8.73, "b": 10.68, "gamma": 90.0}}}, "ground_state": {"method": "r²SCAN", "program": "dft", "energy_above_hull_meV_per_atom": 66, "magnetic_order": "none"}, "notes_on_the_results": {"notes": ["Relaxing forms new P–P bonds of 2.37 Å in place of severed ones.", "The remaining notes are on the crystal's structure and ground state.", "The ground state's bands, in r²SCAN, touch or overlap only slightly, and that functional can close a real gap."]}, "run_times": {"this_property": ["The learned potential PET-OMat, first guess at the structure, which DFT may not use (20 atoms): 9 s on 4 vCPUs (AMD EPYC).", "The learned potential PET-OMat, screening and relaxations of candidate slabs, 4 runs: from 1.8 min (at most 112 atoms, 1 face) to 5.1 min (at most 112 atoms, 12 faces) on 16 vCPUs (AMD EPYC), summing to 11 min.", "r²SCAN relaxation in a fixed cell, 4 runs (cell with vacuum): from 29 s (40 atoms, 36 k-points, 6 steps) to 1.8 min (80 atoms, 24 k-points, 8 steps) on 16 vCPUs, summing to 5.2 min.", "r²SCAN single point, 8 runs: from 20 s (20 atoms, 648 k-points) to 2.2 min (40 atoms, 432 k-points) on 16 vCPUs, summing to 10 min.", "Together these used 7.1 vCPU-hours.", "These runs were for 4 cuts of its faces together."]}}